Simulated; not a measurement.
{"formula": "Mg5Al", "space_group": "P1", "property": "relaxed structure and formation energy", "method": {"name": "r²SCAN", "program": "dft", "known_error": "On alloys and other crystals with few anions or none in our tests, it missed measured formation enthalpies by 0.05 eV per atom and volumes by 1.5% on average. Its competing phases and elements may have used any of our builds. Put on one zero, their energies agreed within 0.13 meV per atom in nine of ten, but about one magnetic run in fifty ended in another state."}, "notes": ["A learned potential took the relaxation's first steps, and DFT finished it. No distortion of lower symmetry was looked for, except any that an order of spins or orbitals brings, so the crystal may be unstable against one.", "The hull is built from a list of measured and predicted phases of these elements, in the same method. Most of those were relaxed by a learned potential and then loosely by DFT, which in a few left the potential's cell as it was.", "The states at the Fermi level are averaged over about 0.1 eV.", "A label such as Mg1 counts that element's sites, in the structure's order.", "The formation energy is relative to hcp Mg and fcc Al.", "Our list of phases has no other structure of this formula, so none was compared."], "structure": {"cell": {"a": 3.137, "b": 5.946, "c": 7.368, "alpha": 104.92, "beta": 89.82, "gamma": 105.25}, "sites": [["Mg", "1a", 0, 0, 0], ["Mg", "1a", 0.0479, 0.1016, 0.6179], ["Mg", "1a", 0.3243, 0.6491, 0.6762], ["Mg", "1a", 0.3763, 0.7564, 0.268], ["Mg", "1a", 0.6592, 0.3204, 0.3332], ["Al", "1a", 0.7172, 0.4358, 0.9466]], "relaxed_in": "r²SCAN", "before_relaxation": {"source": "a calculated one from the Alexandria database", "space_group": "P1", "cell": {"a": 3.159, "b": 5.888, "c": 7.476, "alpha": 104.16, "beta": 90.37, "gamma": 104.45}, "sites": [["Mg", "1a", 0, 0, 0], ["Mg", "1a", 0.0442, 0.1022, 0.6187], ["Mg", "1a", 0.3245, 0.6494, 0.6755], ["Mg", "1a", 0.3742, 0.7579, 0.2701], ["Mg", "1a", 0.6584, 0.3199, 0.334], ["Al", "1a", 0.7178, 0.4388, 0.9481]]}}, "values": {"formation_energy_eV_per_atom": 0.023, "energy_above_hull_meV_per_atom": 31, "cohesive_energy_eV_per_atom": 2.0, "band_gap_eV": 0.0, "states_at_fermi_level_per_eV_per_atom": 0.39, "unenhanced_sommerfeld_coefficient_mJ_per_K2_per_mol_of_atoms": 0.91, "density_g_per_cm3": 1.93, "volume_Å3_per_atom": 21.3, "magnetic_order": "none", "dimensions_of_bonding": 3, "is_polar": true, "nearest_neighbours_Å": {"Mg–Al": 3.02, "Mg–Mg": 3.02}, "neighbours": {"Mg1": "9 Mg at 3.02 to 3.14 Å and 3 Al (2 at 3.06 and 1 at 3.16 Å) [anticuboctahedron]", "Mg2": "10 Mg at 3.02 to 3.21 Å and 2 Al at 3.08 and 3.10 Å [anticuboctahedron]", "Mg3": "2 Al at 3.04 Å and 10 Mg at 3.06 to 3.23 Å [anticuboctahedron]", "Mg4": "2 Al at 3.02 Å and 10 Mg at 3.10 to 3.23 Å [anticuboctahedron]", "Mg5": "11 Mg at 3.07 to 3.15 Å and 1 Al at 3.09 Å [anticuboctahedron]", "Al": "10 Mg at 3.02 to 3.16 Å and 2 Al at 3.14 Å [anticuboctahedron]"}, "lowest_mixture_of_other_formulas": [{"formula": "Mg", "share_of_atoms": 0.583}, {"formula": "Mg3Al2", "space_group": "P4_132", "share_of_atoms": 0.417, "formation_energy_eV_per_atom": -0.018, "structure_is_from": "OQMD"}], "energy_above_that_mixture_meV_per_atom": 31}, "notes_on_the_results": {"notes": ["The crystal's structure is within 0.1 Å of space group Cm.", "The relaxed crystal is itself among the listed phases, one from Alexandria.", "No moments survive from a start with parallel spins."]}, "run_times": {"relaxation_and_ground_state": ["The learned potential PET-MAD, first guess at the structure, which DFT may not use (6 atoms): 15 s on 4 vCPUs (AMD EPYC).", "r²SCAN single point, 2 runs (6 atoms): 11 s (84 k-points, spin-polarised) and 12 s (264 k-points, light settings) on 4 vCPUs (AMD EPYC).", "r²SCAN single point (6 atoms, 264 k-points, spin-polarised, light settings): 12 s on 16 vCPUs (AMD EPYC).", "r²SCAN relaxation, 2 runs (6 atoms): 19 s (336 k-points, 8 steps) and 25 s (756 k-points, 6 steps) on 16 vCPUs (AMD EPYC).", "r²SCAN single point with band energies (6 atoms, 420 k-points, bands at 914 k-points): 16 s on 16 vCPUs (AMD EPYC).", "Together these used 22 vCPU-minutes."]}}